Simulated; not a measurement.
{"formula": "Sr3Ce2PuN6", "space_group": "C2/m", "property": "magnetic ordering temperature, exchange couplings and magnons", "method": {"name": "r²SCAN fit to collinear orders' energies, with a classical Monte Carlo", "program": "The DFT code and UppASD 6.0.2", "known_error": "Our tests had too few crystals with such spins to give its error."}, "notes": ["These values belong to the calculated collinear order, which may well not be the real one, and another order would have others.", "The couplings are from the energies of collinear orders, with the relaxed crystal held. 10 runs were made, in cells of up to 24 atoms. The k-meshes have 48 points.", "The Curie–Weiss temperature is much rougher than an ordering temperature, and can have the wrong sign where couplings compete.", "With the same couplings, quantum spins S would have mean-field and Curie–Weiss temperatures (S + 1)/S times as large as these classical ones.", "The remaining notes are on the crystal's structure and ground state.", "A partly filled 5f shell has several states in r²SCAN, and a calculation can end in one that is up to 0.1 eV per atom above the lowest, with another gap and another ranking of the magnetic orders.", "r²SCAN puts the filled 5f levels of plutonium too high and the empty ones too low, so the real gap may be much wider than r²SCAN's.", "r²SCAN can choose the wrong magnetic order, or give one to a crystal that really has none."], "caution": "The crystal's structure or ground state is in some doubt; see the notes after the results.", "values": {"curie_temperature_K": null}, "structure": {"cell": {"a": 6.26, "b": 10.864, "c": 6.328, "beta": 109.08}, "sites": [["Sr", "2a", 0, 0, 0], ["Sr", "4g", 0, 0.3333, 0], ["Ce", "4h", 0, 0.1679, 0.5], ["Pu", "2d", 0, 0.5, 0.5], ["N", "4i", 0.2446, 0, 0.7035], ["N", "8j", 0.2346, 0.3348, 0.7075]], "relaxed_in": "r²SCAN", "starting_structure": "a calculated one from the Alexandria database"}, "ground_state": {"method": "r²SCAN", "program": "dft", "energy_above_hull_meV_per_atom": 7, "magnetic_order": "ferromagnetic", "kind_of_order_is_decided_in_this_method": false}, "notes_on_the_results": {"notes": ["Because of the f moments of Pu, none of the figures below is given as a value.", "They are fitted to E = −Σ J e·e over pairs of unit vectors, so a positive J favours parallel spins. There are 5 couplings, out to 8.1 Å, which take in those of longer bonds. They have as many terms as there are energies, so nothing tests the fit. The spins are Pu 4.0 μB, by the orders' net moments. Spin–orbit coupling is left out, and the functional describes the f moments of Pu badly, so what follows may be far from the truth.", "The chief couplings in meV, each with the first atom's number of such neighbours: Pu–Pu +0.68 (2 at 6.27 Å), +0.33 (4 at 6.27 Å), −0.06 (2 at 6.33 Å), +0.06 (2 at 7.30 Å), +0.07 (4 at 8.15 Å).", "All of one atom's couplings add up to: Pu +2.95 meV.", "In the model this order is stable against every small turn, so no spiral, canting or other order lies lower.", "In a classical Monte Carlo (UppASD) it orders at 7.9 K, against 11 K in mean field. The Curie–Weiss temperature is +11 K for these classical spins.", "Magnons, by UppASD's linear spin-wave theory without anisotropy: their band is 2.4 meV wide, and the stiffness D of ħω = Dq² is 7.8 meV Å², the geometric mean of three principal values that run from 2.4 to 17. That is an exchange stiffness A of 0.06 pJ/m.", "The remaining notes are on the crystal's structure and ground state.", "The ground state's moments on plutonium are the spins alone, without the orbital moments that spin–orbit coupling brings. The real moments on plutonium, and their order, may be quite different, or they may vanish.", "The magnetic order is undecided, since the lowest states are too close to rank with confidence.", "The gap depends on the order: in r²SCAN and on the same k-points, another state, with opposed spins and no net moment, has a gap that is 0.10 eV wider."]}, "run_times": {"this_property": ["r²SCAN single point, 10 runs (24 atoms, 48 k-points, spin-polarised): 58 s to 2.0 min each on 16 vCPUs, summing to 14 min.", "UppASD, classical Heisenberg Monte Carlo temperature scan with the model's ground state and spin waves (1 spin and 7 couplings per cell, supercells of some thousands of spins): 17 s on 16 vCPUs (AMD EPYC).", "Together these used 3.9 vCPU-hours."]}}